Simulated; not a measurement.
{"formula": "Ti3O4", "space_group": "Fmm2", "property": "band gap and magnetic moments under pressure", "method": {"name": "r²SCAN+U (U = 1.4 eV on Ti), from cells of slightly less and more volume with the shape and atoms relaxed, at 0 K", "program": "dft", "known_error": "In our tests of r²SCAN on nine mostly stiff crystals without moments, the gap's dE/d ln V was on average 1.0 eV from the measured one and its dE/dP 7 meV per GPa, though a soft crystal's error per GPa can be many times that, and those tests say nothing of a magnet's slopes."}, "notes": ["The remaining notes are on the crystal's structure and ground state.", "r²SCAN+U can choose the wrong magnetic order, or give one to a crystal that really has none.", "A U can give moments to a compound with one d electron that really has none, as it does the metal SrVO₃, and VO₂, whose ions really pair."], "caution": "The crystal's structure or ground state is in some doubt; see the notes after the results.", "values": {"gap_slope_with_pressure_meV_per_GPa": -24.2, "gap_slope_with_log_volume_eV": 4.64, "least_direct_gap_slope_with_log_volume_eV": 5.3, "log_moment_slope_with_log_volume": 0.91, "hydrostatic_bulk_modulus_GPa": 191}, "structure": {"cell": {"a": 6.15, "b": 8.242, "c": 5.792}, "sites": [["Ti", "4a", 0, 0, 0], ["Ti", "8b", 0.25, 0.25, 0.237], ["O", "8c", 0, 0.2489, 0.4883], ["O", "8d", 0.2483, 0, 0.7446]], "relaxed_in": "r²SCAN+U (U = 1.4 eV on Ti)", "starting_structure": "a calculated one from the Materials Project"}, "ground_state": {"method": "r²SCAN+U", "program": "dft", "energy_above_hull_meV_per_atom": 65, "band_gap_eV": 0.27, "magnetic_order": "antiferromagnetic"}, "notes_on_the_results": {"notes": ["With 1% less and more volume (steps of 0.01 in ln V), and the shape and atoms relaxed, in the same magnetic order, the pressure changes by +1.95 and −1.88 GPa, which is a bulk modulus of 191 GPa. Each 1% of volume changes a by 0.23%, b by 0.32% and c by 0.46%.", "The r²SCAN+U gap changes by −48 meV when squeezed and by +45 meV when stretched, so dE/d ln V is 4.64 eV and dE/dP is −24.2 meV per GPa.", "The least direct gap changes by −53 meV when squeezed and by +53 meV when stretched, so its dE/d ln V is 5.30 eV and its dE/dP is −27.7 meV per GPa.", "The integral of the spin density's size, which is 0.48 μB per atom, changes by −0.92% when squeezed and by +0.91% when stretched, so d ln m/d ln V is 0.91.", "The remaining notes are on the crystal's structure and ground state.", "The crystal's relaxation began in space group I4/mmm with 7 atoms in the primitive cell, and didn't keep that symmetry.", "The lowest calculated mixture of competing phases rests on the fitted energy of Ti, with which that metal's compounds are usually off by 0.1 eV for each of its atoms, and seldom by over 0.3. Alloys and other metal-rich compounds of Ti are left out in r²SCAN+U, and one of them might lower the mixture.", "Against the structure on which the magnetic orders were first compared, the lowest one's relaxation strains the crystal by up to 3.3% and shifts atoms by up to 0.05 Å."]}, "run_times": {"this_property": ["r²SCAN+U relaxation in a fixed cell, 6 runs (14 atoms, 288 k-points, spin-polarised): from 13 s (1 step) to 33 s (4 steps) on 16 vCPUs (AMD EPYC), summing to 2.3 min.", "r²SCAN+U single point with band energies, 3 runs (14 atoms, 288 k-points, bands at 172 k-points, spin-polarised): 22 to 24 s each on 16 vCPUs (AMD EPYC), summing to 68 s.", "Together these used 54 vCPU-minutes."]}}